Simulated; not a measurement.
{"formula": "Cu2MgF6", "space_group": "Pnnm", "property": "lattice thermal conductivity", "of": {"temperature_K": 300}, "method": {"name": "the phonons' Boltzmann equation with three-phonon, four-phonon and isotope scattering but none by spins, and wave-like tunnelling between branches, on forces from r²SCAN", "program": "The DFT code, phono3py 4.13 and FourPhonon 1.3, with our own scripts for the force constants", "known_error": "In our test of r²SCAN near 300 K on 44 crystals that are bonded in three dimensions, it lay typically 13% above single crystals' measured values and 50% above polycrystals', and one in ten was off by a factor of 2. None of those was a metal or a magnet, or held hydrogen."}, "notes": ["The crystal is taken as perfectly ordered, and any mixing of its elements on one kind of site, as in a solid solution, would usually lower the conductivity, and greatly if their masses differ widely.", "The conductivity is a mean over directions, for the perfect lattice as it is at 0 K, whether or not that survives to this temperature.", "The force constants were fitted to the forces in 78 randomly displaced supercells, with Born charges found by perturbation theory with PBEsol+U, on the crystal as relaxed in that, with a U of 7 eV on Cu.", "The forces are those of the antiferromagnetic state that was calculated, at 0 K. Heat that the spins carry is left out, and so is their scattering of phonons. That scattering would lower the lattice's part, above all where the spins are disordered. In our test at 300 K, MnF₂, MnO and MnTe, and NiO and Fe₂O₃ with a U, came out at 0.7 to 1.4 times their measured conductivities, but Cr₂O₃ at 3.4 times.", "The strongest bonds set the cubic forces' share, which says little of a loosely held atom.", "The carriers' medians are weighted by the heat that each mode carries, and that of the free path needn't be the product of the other two. These medians follow whichever modes still carry the heat, so more scattering can raise them.", "Branches are counted from the lowest at each wavevector.", "The phonons' mesh has 405 wavevectors, and a listed mode's share of the heat is that of all its equivalent wavevectors together. The modes nearest Γ also stand for the longer waves that the mesh misses, so their shares, and those of the lowest frequencies, depend on the mesh.", "Tunnelling between branches is in the conductivity, and is left out of the shares of the heat and of the medians.", "An element's sites are numbered in the order in which the structure lists them.", "The heat capacity and the diffusivity too are the vibrations' alone.", "Wavevectors q are in the reciprocal axes of the conventional cell.", "The remaining notes are on the crystal's structure and ground state.", "r²SCAN can choose the wrong magnetic order, or give one to a crystal that really has none."], "caution": "The crystal's structure or ground state is in some doubt; see the notes after the results.", "structure": {"cell": {"a": 4.578, "b": 5.567, "c": 8.366}, "sites": [["Cu", "4e", 0, 0, 0.181], ["Mg", "2c", 0, 0.5, 0], ["F", "4g", 0.1855, 0.1673, 0], ["F", "8h", 0.2487, 0.1403, 0.3335]], "relaxed_in": "r²SCAN", "starting_structure": "a calculated one from the Alexandria database"}, "values": {"conductivity_W_per_m_K": 4.5, "conductivity_by_axis_W_per_m_K": {"a": 3.3, "b": 4.0, "c": 6.3}, "isotopically_pure_conductivity_W_per_m_K": 4.6, "conductivity_in_100_nm_grains_W_per_m_K": 3.5, "conductivity_by_axis_within_one_100_nm_grain_W_per_m_K": {"a": 2.6, "b": 3.1, "c": 4.8}, "frequency_below_which_heat_is_carried_in_100_nm_grains_cm-1": {"50%": 70, "90%": 205}, "percent_of_heat_by_the_lowest_three_branches_in_100_nm_grains": 62, "lattice_thermal_diffusivity_mm2_per_s": 1.5, "isochoric_heat_capacity_MJ_per_m3_K": 2.94, "heat_carriers": {"median_free_path_nm": 22, "median_speed_km_per_s": 2.5, "median_lifetime_ps": 7.4, "percent_of_heat_capacity_that_carries_half_the_heat": 1.1}, "frequency_below_which_heat_is_carried_cm-1": {"50%": 61, "90%": 176}, "percent_of_heat_by_frequency_cm-1": {"0 to 50": 34, "50 to 100": 43, "100 to 150": 11, "150 to 200": 4, "200 to 250": 3, "250 to 300": 1, "over 300": 4}, "percent_of_heat_by_branch": {"1": 28, "2": 21, "3": 21, "4": 6, "5": 6, "6": 1, "7 to 54": 16}, "modes_that_carry_the_most_heat": [{"branch": 3, "at": "q = (0, 0, 1/5)", "equivalent_wavevectors": 2, "frequency_cm-1": 52, "speed_km_per_s": 6.4, "lifetime_ps": 17, "percent_of_heat": 3.3}, {"branch": 3, "at": "q = (0, 1/9, 1/5)", "equivalent_wavevectors": 4, "frequency_cm-1": 59, "speed_km_per_s": 5.9, "lifetime_ps": 12, "percent_of_heat": 3.1}, {"branch": 3, "at": "q = (1/9, 1/9, 1/5)", "equivalent_wavevectors": 8, "frequency_cm-1": 67, "speed_km_per_s": 5.1, "lifetime_ps": 7.5, "percent_of_heat": 2.6}, {"branch": 3, "at": "q = (1/9, 0, 1/5)", "equivalent_wavevectors": 4, "frequency_cm-1": 61, "speed_km_per_s": 5.4, "lifetime_ps": 11, "percent_of_heat": 2.6}, {"branch": 1, "at": "q = (1/9, 1/9, 1/5)", "equivalent_wavevectors": 8, "frequency_cm-1": 30, "speed_km_per_s": 2.5, "lifetime_ps": 30, "percent_of_heat": 2.5}, {"branch": 1, "at": "q = (0, 1/9, 0)", "equivalent_wavevectors": 2, "frequency_cm-1": 18, "speed_km_per_s": 2.7, "lifetime_ps": 93, "percent_of_heat": 2.4}, {"branch": 2, "at": "q = (0, 0, 1/5)", "equivalent_wavevectors": 2, "frequency_cm-1": 22, "speed_km_per_s": 2.8, "lifetime_ps": 55, "percent_of_heat": 2.0}, {"branch": 1, "at": "q = (0, 0, 1/5)", "equivalent_wavevectors": 2, "frequency_cm-1": 21, "speed_km_per_s": 2.7, "lifetime_ps": 54, "percent_of_heat": 1.8}], "heat_capacity_weighted_anharmonic_linewidth_percent_of_frequency": 3.1, "cubic_forces_at_classical_thermal_displacements_percent_of_harmonic": 21, "four_phonon_percent_of_heat_carrying_phonons_scattering": 9, "tunnelling_percent_of_conductivity": 11}, "ground_state": {"method": "r²SCAN", "program": "dft", "energy_above_hull_meV_per_atom": 51, "magnetic_order": "antiferromagnetic"}, "notes_on_the_results": {"notes": ["The conductivity would be 9% higher without four-phonon scattering, and unchanged in the relaxation-time approximation.", "Our own correction for the longest sound waves, which phono3py's mesh samples poorly, gives 12% of the conductivity.", "The grains' walls are taken to scatter every phonon. The conductivity in grains includes 0.51 W/(m K) of tunnelling, which was calculated again with the walls' scattering added to the modes' widths. The values by axis within one grain include tunnelling.", "Tunnelling isn't calculated again for the mean values without four-phonon scattering and with one isotope of each element, but is held at 0.51 W/(m K).", "By the fitted force constants, the lowest optical mode at Γ is 70 cm⁻¹, with 57% of its kinetic energy on F (52% on F2) and 43% on Cu; and the lowest mode of the waves that double the cell, at q = (0, 0, 1/2), is 50 cm⁻¹, with 47% of its kinetic energy on F (38% on F2) and 45% on Cu. A mode can be low because its atoms are heavy, so these shares needn't show which atom is held most loosely.", "A separate calculation of its harmonic spectrum, by frozen waves, found no imaginary mode at its own wavevectors.", "The remaining notes are on the crystal's structure and ground state.", "Without a U, the gap in r²SCAN of a compound with moments on an open d shell can be several times too narrow."]}, "run_times": {"this_property": ["Drawing of randomly displaced supercells: 3 s on 4 vCPUs (AMD EPYC).", "r²SCAN single point, 82 runs (spin-polarised): from 15 s (54 atoms, 8 k-points) to 88 s (90 atoms, 18 k-points) on 16 vCPUs (AMD EPYC), summing to 45 min.", "PBEsol+U single point, 5 runs (18 atoms, spin-polarised): from 11 s (24 k-points, light settings) to 56 s (180 k-points) on 4 vCPUs (AMD EPYC), summing to 2.0 min.", "PBEsol+U search for the lowest filling of the orbitals, 2 runs (18 atoms, 18 k-points, spin-polarised, light settings): 12 to 36 s each on 4 vCPUs (AMD EPYC).", "PBEsol+U relaxation (18 atoms, 48 k-points, spin-polarised, 6 steps): 15 s on 16 vCPUs (AMD EPYC).", "PBEsol+U single point with band energies, 4 runs (18 atoms, 180 k-points, spin-polarised): from 20 s (bands at 22 k-points) to 29 s (bands at 56 k-points) on 16 vCPUs (AMD EPYC), summing to 91 s.", "PBEsol+U single point with band energies (18 atoms, 180 k-points, bands at 5 k-points, spin-polarised): 43 s on 4 vCPUs (AMD EPYC).", "PBEsol+U DFPT permittivity and Born charges with their ground state (18 atoms, 48 k-points, further k-points of its own for the field's response, spin-polarised): 33 s on 16 vCPUs (AMD EPYC).", "phono3py and FourPhonon, phonon Boltzmann transport with three-phonon scattering and randomly sampled four-phonon processes, after a fit of force constants to given forces (18 atoms, 405 three-phonon q-points): 3.3 min on 16 vCPUs (Intel Xeon).", "Together these used 14 vCPU-hours."]}}